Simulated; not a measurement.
{"material": "amorphous Lu₀.₉Ca₀.₁O₁.₄₅ on 4H-SiC", "family": "amorphous insulators on GaN and silicon carbide", "design": {"channel": "4H-SiC", "host": "Lu", "guest": "Ca", "share": 0.1, "nitrogen": 0}, "what": "one periodic stack of partly crystallised Lu₀.₉Ca₀.₁O₁.₄₅ and 4H-SiC(0001), with two interfaces", "formula": "Ca4Lu34C120H24O67Si120", "method": "Quenched from the melt with the learned potential PET-MAD, and partly relaxed in r²SCAN with the channel's inner planes held. The barriers use this stack's line-up, HSE06 edges for the channel, and dielectric-dependent PBE0 edges for the vibrating glass. The channel is two mirrored halves, whose backs are capped with hydrogen and face each other across a gap.", "check_against_measurements": {"summary": "Barriers for holes were compared with 18 photoemission values from three groups, mostly of simple oxides on GaN. A change of insulator within one group's values was 0.63 eV off, against 1.03 eV for predicting no change, but among the metal oxides alone it was hardly better than predicting no change. Barriers for electrons failed the same check (1.6 eV off, no better than no change), and oxynitrides, the interface's own dipole and the other properties are unchecked.", "properties": {"barrier for holes": {"bar": "missed, with an error in a change of 0.63 eV, where 0.5 was allowed and predicting no change gives 1.03", "least_change_taken_as_resolved": "0.65 eV"}}, "failed": {"barrier for electrons": "an error in a change of 1.63 eV, against a bar of 0.50 and 1.60 for predicting no change"}}, "known_limit": "Against 12 measured cases on GaN and SiC, ten of this method's conduction edges were within about 0.8 eV, as often high as low. MgO's was about 3 eV too low, and that of an oxide of Al and Ti 1.5 eV too high. So a change in the barrier for electrons between insulators was no better than predicting none.", "caveats": ["By our own rule, a cell is partly crystallised if its cations' strongest Bragg peak is over half a perfect crystal's. Glassy ones have 0.15 to 0.4 of it, and some lie between.", "The hybrid's gaps of these glasses can miss those of real films by about 2 eV either way. Silica's is 9.9 eV against a measured 8.9 (Afanas'ev and Stesmans, 2000), and MgO's barriers on GaN are 2.3 eV for holes and 0.1 for electrons, against a measured 1.2 and 2.8 (Supardan and colleagues, 2019)."], "quench_ps": 14.1, "partly_crystallised": true, "strongest_bragg_peak_of_the_cations": 0.677, "barriers_ev": {"electrons": 0.312, "holes": 2.087}, "r2scan_gap_at_one_k_point_ev": 1.4, "largest_force_left_ev_angstrom": 0.493, "structure_from_learned_potential": {"lattice_angstrom": [[9.228, 5.328, 0.0], [-9.228, 5.328, 0.0], [0.0, 0.0, 44.595]], "sites_fractional": [["Si", 0.0051, 0.5029, 0.6161], ["Si", 0.1656, 0.8321, 0.6154], ["Si", 0.9941, 0.9956, 0.6147], ["Si", 0.1643, 0.3326, 0.6137], ["Si", 0.3362, 0.6736, 0.6146], ["Si", 0.33, 0.162, 0.6152], ["Si", 0.4935, 0.4961, 0.6146], ["Si", 0.6666, 0.8351, 0.6138], ["Si", 0.5057, 0.0027, 0.6159], ["Si", 0.6639, 0.3321, 0.6151], ["Si", 0.8296, 0.6622, 0.6151], ["Si", 0.8365, 0.1766, 0.6137], ["C", 0.1675, 0.6688, 0.6007], ["C", 0.3344, 0.9984, 0.6016], ["C", 0.1638, 0.1633, 0.6011], ["C", 0.3316, 0.5016, 0.6006], ["C", 0.5024, 0.8366, 0.6001], ["C", 0.4963, 0.331, 0.601], ["C", 0.6639, 0.6645, 0.6012], ["C", 0.8328, 0.0033, 0.6006], ["C", 0.6663, 0.1689, 0.6002], ["C", 0.8337, 0.4985, 0.6015], ["C", 0.9971, 0.8304, 0.6012], ["C", 0.0029, 0.3381, 0.5997], ["Si", 0.1665, 0.6669, 0.5583], ["Si", 0.3337, 0.9996, 0.5586], ["Si", 0.1661, 0.1658, 0.5583], ["Si", 0.333, 0.5005, 0.5581], ["Si", 0.5003, 0.8342, 0.558], ["Si", 0.4992, 0.3327, 0.5583], ["Si", 0.6661, 0.6661, 0.5583], ["Si", 0.8333, 0.0007, 0.5581], ["Si", 0.6662, 0.1669, 0.5581], ["Si", 0.8336, 0.4996, 0.5586], ["Si", 0.9995, 0.8326, 0.5584], ["Si", 0.0006, 0.3346, 0.5578], ["C", 0.1667, 0.5, 0.5441], ["C", 0.3333, 0.8333, 0.5441], ["C", 0.1667, 1.0, 0.5441], ["C", 0.3333, 0.3333, 0.5441], ["C", 0.5, 0.6667, 0.5441], ["C", 0.5, 0.1667, 0.5441], ["C", 0.6667, 0.5, 0.5441], ["C", 0.8333, 0.8333, 0.5441], ["C", 0.6667, 1.0, 0.5441], ["C", 0.8333, 0.3333, 0.5441], ["C", 0.0, 0.6667, 0.5441], ["C", 0.0, 0.1667, 0.5441], ["Si", 0.1667, 0.5, 0.5016], ["Si", 0.3333, 0.8333, 0.5016], ["Si", 0.1667, 1.0, 0.5016], ["Si", 0.3333, 0.3333, 0.5016], ["Si", 0.5, 0.6667, 0.5016], ["Si", 0.5, 0.1667, 0.5016], ["Si", 0.6667, 0.5, 0.5016], ["Si", 0.8333, 0.8333, 0.5016], ["Si", 0.6667, 1.0, 0.5016], ["Si", 0.8333, 0.3333, 0.5016], ["Si", 0.0, 0.6667, 0.5016], ["Si", 0.0, 0.1667, 0.5016], ["C", 0.1667, 0.6667, 0.4874], ["C", 0.3333, 0.0, 0.4874], ["C", 0.1667, 0.1667, 0.4874], ["C", 0.3333, 0.5, 0.4874], ["C", 0.5, 0.8333, 0.4874], ["C", 0.5, 0.3333, 0.4874], ["C", 0.6667, 0.6667, 0.4874], ["C", 0.8333, 0.0, 0.4874], ["C", 0.6667, 0.1667, 0.4874], ["C", 0.8333, 0.5, 0.4874], ["C", 0.0, 0.8333, 0.4874], ["C", 0.0, 0.3333, 0.4874], ["Si", 0.1667, 0.6667, 0.4451], ["Si", 0.3333, 0.0, 0.4451], ["Si", 0.1667, 0.1667, 0.4451], ["Si", 0.3333, 0.5, 0.4451], ["Si", 0.5, 0.8333, 0.4451], ["Si", 0.5, 0.3333, 0.4451], ["Si", 0.6667, 0.6667, 0.4451], ["Si", 0.8333, 0.0, 0.4451], ["Si", 0.6667, 0.1667, 0.4451], ["Si", 0.8333, 0.5, 0.4451], ["Si", 0.0, 0.8333, 0.4451], ["Si", 0.0, 0.3333, 0.4451], ["C", 1.0, 0.5, 0.4311], ["C", 0.1667, 0.8333, 0.4311], ["C", 0.0, 0.0, 0.4311], ["C", 0.1667, 0.3333, 0.4311], ["C", 0.3333, 0.6667, 0.4311], ["C", 0.3333, 0.1667, 0.4311], ["C", 0.5, 0.5, 0.4311], ["C", 0.6667, 0.8333, 0.4311], ["C", 0.5, 1.0, 0.4311], ["C", 0.6667, 0.3333, 0.4311], ["C", 0.8333, 0.6667, 0.4311], ["C", 0.8333, 0.1667, 0.4311], ["Si", 1.0, 0.5, 0.3887], ["Si", 0.1667, 0.8333, 0.3887], ["Si", 0.0, 0.0, 0.3887], ["Si", 0.1667, 0.3333, 0.3887], ["Si", 0.3333, 0.6667, 0.3887], ["Si", 0.3333, 0.1667, 0.3887], ["Si", 0.5, 0.5, 0.3887], ["Si", 0.6667, 0.8333, 0.3887], ["Si", 0.5, 1.0, 0.3887], ["Si", 0.6667, 0.3333, 0.3887], ["Si", 0.8333, 0.6667, 0.3887], ["Si", 0.8333, 0.1667, 0.3887], ["C", 0.1667, 0.6667, 0.3745], ["C", 0.3333, 0.0, 0.3745], ["C", 0.1667, 0.1667, 0.3745], ["C", 0.3333, 0.5, 0.3745], ["C", 0.5, 0.8333, 0.3745], ["C", 0.5, 0.3333, 0.3745], ["C", 0.6667, 0.6667, 0.3745], ["C", 0.8333, 0.0, 0.3745], ["C", 0.6667, 0.1667, 0.3745], ["C", 0.8333, 0.5, 0.3745], ["C", 0.0, 0.8333, 0.3745], ["C", 0.0, 0.3333, 0.3745], ["H", 0.1667, 0.6667, 0.3505], ["H", 0.3333, 0.0, 0.3505], ["H", 0.1667, 0.1667, 0.3505], ["H", 0.3333, 0.5, 0.3505], ["H", 0.5, 0.8333, 0.3505], ["H", 0.5, 0.3333, 0.3505], ["H", 0.6667, 0.6667, 0.3505], ["H", 0.8333, 0.0, 0.3505], ["H", 0.6667, 0.1667, 0.3505], ["H", 0.8333, 0.5, 0.3505], ["H", 0.0, 0.8333, 0.3505], ["H", 0.0, 0.3333, 0.3505], ["Si", 0.0046, 0.5123, 0.0003], ["Si", 0.1732, 0.8383, 0.0009], ["Si", 0.0005, 0.0052, 0.9984], ["Si", 0.1692, 0.3414, 0.9995], ["Si", 0.3361, 0.6713, 0.9995], ["Si", 0.3341, 0.1701, 0.9986], ["Si", 0.4954, 0.4981, 0.9983], ["Si", 0.6683, 0.8454, 0.9966], ["Si", 0.4991, 0.0033, 0.9996], ["Si", 0.6656, 0.3394, 0.0014], ["Si", 0.8315, 0.6683, 0.0084], ["Si", 0.8386, 0.1772, 0.9992], ["C", 0.1713, 0.6723, 0.015], ["C", 0.3352, 0.0057, 0.0146], ["C", 0.1665, 0.1705, 0.013], ["C", 0.3352, 0.5045, 0.014], ["C", 0.502, 0.8376, 0.0137], ["C", 0.4985, 0.3364, 0.0146], ["C", 0.6642, 0.6713, 0.0117], ["C", 0.8356, 0.0064, 0.013], ["C", 0.6685, 0.1712, 0.0134], ["C", 0.8343, 0.5032, 0.0159], ["C", 0.0009, 0.837, 0.0134], ["C", 0.0029, 0.342, 0.0138], ["Si", 0.1683, 0.6675, 0.0567], ["Si", 0.3343, 0.0012, 0.0564], ["Si", 0.1666, 0.1676, 0.0558], ["Si", 0.3334, 0.5004, 0.0562], ["Si", 0.5005, 0.8343, 0.0559], ["Si", 0.4988, 0.3333, 0.0564], ["Si", 0.665, 0.6674, 0.0564], ["Si", 0.8336, 0.0016, 0.0557], ["Si", 0.6667, 0.1667, 0.0561], ["Si", 0.8335, 0.4997, 0.0579], ["Si", 0.0008, 0.8347, 0.0571], ["Si", 0.0008, 0.3347, 0.0562], ["C", 0.1667, 0.5, 0.0705], ["C", 0.3333, 0.8333, 0.0705], ["C", 0.1667, 1.0, 0.0705], ["C", 0.3333, 0.3333, 0.0705], ["C", 0.5, 0.6667, 0.0705], ["C", 0.5, 0.1667, 0.0705], ["C", 0.6667, 0.5, 0.0705], ["C", 0.8333, 0.8333, 0.0705], ["C", 0.6667, 1.0, 0.0705], ["C", 0.8333, 0.3333, 0.0705], ["C", 0.0, 0.6667, 0.0705], ["C", 0.0, 0.1667, 0.0705], ["Si", 0.1667, 0.5, 0.1129], ["Si", 0.3333, 0.8333, 0.1129], ["Si", 0.1667, 1.0, 0.1129], ["Si", 0.3333, 0.3333, 0.1129], ["Si", 0.5, 0.6667, 0.1129], ["Si", 0.5, 0.1667, 0.1129], ["Si", 0.6667, 0.5, 0.1129], ["Si", 0.8333, 0.8333, 0.1129], ["Si", 0.6667, 1.0, 0.1129], ["Si", 0.8333, 0.3333, 0.1129], ["Si", 0.0, 0.6667, 0.1129], ["Si", 0.0, 0.1667, 0.1129], ["C", 0.1667, 0.6667, 0.1271], ["C", 0.3333, 0.0, 0.1271], ["C", 0.1667, 0.1667, 0.1271], ["C", 0.3333, 0.5, 0.1271], ["C", 0.5, 0.8333, 0.1271], ["C", 0.5, 0.3333, 0.1271], ["C", 0.6667, 0.6667, 0.1271], ["C", 0.8333, 0.0, 0.1271], ["C", 0.6667, 0.1667, 0.1271], ["C", 0.8333, 0.5, 0.1271], ["C", 0.0, 0.8333, 0.1271], ["C", 0.0, 0.3333, 0.1271], ["Si", 0.1667, 0.6667, 0.1694], ["Si", 0.3333, 0.0, 0.1694], ["Si", 0.1667, 0.1667, 0.1694], ["Si", 0.3333, 0.5, 0.1694], ["Si", 0.5, 0.8333, 0.1694], ["Si", 0.5, 0.3333, 0.1694], ["Si", 0.6667, 0.6667, 0.1694], ["Si", 0.8333, 0.0, 0.1694], ["Si", 0.6667, 0.1667, 0.1694], ["Si", 0.8333, 0.5, 0.1694], ["Si", 0.0, 0.8333, 0.1694], ["Si", 0.0, 0.3333, 0.1694], ["C", 1.0, 0.5, 0.1834], ["C", 0.1667, 0.8333, 0.1834], ["C", 0.0, 0.0, 0.1834], ["C", 0.1667, 0.3333, 0.1834], ["C", 0.3333, 0.6667, 0.1834], ["C", 0.3333, 0.1667, 0.1834], ["C", 0.5, 0.5, 0.1834], ["C", 0.6667, 0.8333, 0.1834], ["C", 0.5, 1.0, 0.1834], ["C", 0.6667, 0.3333, 0.1834], ["C", 0.8333, 0.6667, 0.1834], ["C", 0.8333, 0.1667, 0.1834], ["Si", 1.0, 0.5, 0.2258], ["Si", 0.1667, 0.8333, 0.2258], ["Si", 0.0, 0.0, 0.2258], ["Si", 0.1667, 0.3333, 0.2258], ["Si", 0.3333, 0.6667, 0.2258], ["Si", 0.3333, 0.1667, 0.2258], ["Si", 0.5, 0.5, 0.2258], ["Si", 0.6667, 0.8333, 0.2258], ["Si", 0.5, 1.0, 0.2258], ["Si", 0.6667, 0.3333, 0.2258], ["Si", 0.8333, 0.6667, 0.2258], ["Si", 0.8333, 0.1667, 0.2258], ["C", 0.1667, 0.6667, 0.24], ["C", 0.3333, 0.0, 0.24], ["C", 0.1667, 0.1667, 0.24], ["C", 0.3333, 0.5, 0.24], ["C", 0.5, 0.8333, 0.24], ["C", 0.5, 0.3333, 0.24], ["C", 0.6667, 0.6667, 0.24], ["C", 0.8333, 0.0, 0.24], ["C", 0.6667, 0.1667, 0.24], ["C", 0.8333, 0.5, 0.24], ["C", 0.0, 0.8333, 0.24], ["C", 0.0, 0.3333, 0.24], ["H", 0.1667, 0.6667, 0.264], ["H", 0.3333, 0.0, 0.264], ["H", 0.1667, 0.1667, 0.264], ["H", 0.3333, 0.5, 0.264], ["H", 0.5, 0.8333, 0.264], ["H", 0.5, 0.3333, 0.264], ["H", 0.6667, 0.6667, 0.264], ["H", 0.8333, 0.0, 0.264], ["H", 0.6667, 0.1667, 0.264], ["H", 0.8333, 0.5, 0.264], ["H", 0.0, 0.8333, 0.264], ["H", 0.0, 0.3333, 0.264], ["O", 0.9849, 0.2067, 0.8215], ["Lu", 0.1996, 0.9633, 0.8717], ["Lu", 0.0939, 0.6271, 0.8759], ["O", 0.6734, 0.3631, 0.9658], ["Lu", 0.1309, 0.1391, 0.8042], ["O", 0.6713, 0.8385, 0.6509], ["O", 0.3584, 0.6184, 0.7796], ["O", 0.5837, 0.3761, 0.8505], ["O", 0.0103, 0.9559, 0.774], ["Lu", 0.026, 0.1763, 0.9339], ["O", 0.8065, 0.7976, 0.7103], ["O", 0.997, 0.5372, 0.9651], ["O", 0.6557, 0.333, 0.6521], ["O", 0.3082, 0.3323, 0.7027], ["Lu", 0.5796, 0.1658, 0.8709], ["Lu", 0.3194, 0.8285, 0.9326], ["O", 0.1792, 0.301, 0.8976], ["Lu", 0.8376, 0.4529, 0.6821], ["O", 0.6911, 0.2708, 0.7886], ["O", 0.9517, 0.1211, 0.7082], ["O", 0.9802, 0.9823, 0.6518], ["Lu", 0.8691, 0.4546, 0.8145], ["O", 0.4607, 0.1404, 0.7154], ["Lu", 0.7428, 0.6137, 0.744], ["Lu", 0.6374, 0.1541, 0.7431], ["O", 0.8427, 0.2004, 0.6496], ["O", 0.6723, 0.8659, 0.9607], ["O", 0.3169, 0.3694, 0.8224], ["O", 0.6699, 0.7765, 0.7661], ["Ca", 0.2437, 0.0015, 0.7485], ["O", 0.1594, 0.989, 0.7031], ["Lu", 0.1673, 0.4407, 0.8036], ["O", 0.8199, 0.6531, 0.6525], ["O", 0.1702, 0.3515, 0.9626], ["O", 0.1585, 0.791, 0.7821], ["Lu", 0.3277, 0.5097, 0.9295], ["Ca", 0.5118, 0.3128, 0.8016], ["O", 0.6549, 0.4901, 0.7041], ["O", 0.6517, 0.2402, 0.9144], ["O", 0.499, 0.9559, 0.9005], ["O", 0.3207, 0.0973, 0.7968], ["Lu", 0.5479, 0.6326, 0.8004], ["Lu", 0.6715, 0.0384, 0.9321], ["O", 0.5301, 0.4745, 0.7673], ["Lu", 0.8514, 0.9592, 0.7451], ["O", 0.8573, 0.106, 0.9022], ["Lu", 0.7536, 0.0297, 0.6779], ["Lu", 0.5062, 0.3179, 0.9336], ["O", 0.0692, 0.9798, 0.8393], ["O", 0.8206, 0.1219, 0.7647], ["O", 0.0089, 0.4585, 0.7765], ["Lu", 0.7078, 0.5818, 0.8715], ["Lu", 0.2641, 0.5141, 0.679], ["O", 0.3439, 0.6887, 0.6509], ["Lu", 0.3464, 0.4491, 0.7425], ["Ca", 0.9693, 0.7782, 0.9408], ["O", 0.3344, 0.6702, 0.9628], ["Lu", 0.3595, 0.925, 0.807], ["O", 0.3744, 0.1612, 0.8856], ["Lu", 0.9853, 0.2986, 0.7396], ["Lu", 0.3445, 0.9511, 0.6834], ["O", 0.4906, 0.4799, 0.902], ["Lu", 0.8476, 0.4183, 0.9314], ["Lu", 0.4774, 0.7992, 0.7422], ["O", 0.1608, 0.2922, 0.7666], ["O", 0.0153, 0.5079, 0.6528], ["O", 0.4926, 0.9972, 0.9632], ["O", 0.2978, 0.6564, 0.9005], ["O", 0.8236, 0.605, 0.7874], ["O", 0.1747, 0.841, 0.9651], ["O", 0.9481, 0.6396, 0.7164], ["O", 1.0, 0.9982, 0.9615], ["Lu", 0.9865, 0.8085, 0.6827], ["O", 0.162, 0.8326, 0.6525], ["O", 0.9118, 0.6353, 0.8471], ["Lu", 0.1316, 0.1538, 0.6806], ["O", 0.4618, 0.6322, 0.7102], ["O", 0.8143, 0.3075, 0.7161], ["O", 0.4797, 0.4869, 0.6518], ["O", 0.4833, 0.488, 0.962], ["Lu", 0.9922, 0.7955, 0.8082], ["Lu", 0.4826, 0.3055, 0.6837], ["O", 0.7859, 0.2663, 0.8467], ["O", 0.3416, 0.1761, 0.9624], ["O", 0.6065, 0.6875, 0.846], ["O", 0.0757, 0.4891, 0.8398], ["O", 0.1654, 0.496, 0.7217], ["O", 0.52, 0.0061, 0.6527], ["O", 0.1326, 0.8137, 0.9059], ["O", 0.2975, 0.8177, 0.723], ["O", 0.1612, 0.3285, 0.6505], ["O", 0.8112, 0.5817, 0.913], ["Ca", 0.4733, 0.7962, 0.8663], ["O", 0.2499, 0.8248, 0.8483], ["Lu", 0.1077, 0.6425, 0.7449], ["Lu", 0.9737, 0.2744, 0.8682], ["Lu", 0.6311, 0.6607, 0.6796], ["O", 0.3224, 0.1516, 0.6525], ["O", 0.8518, 0.1933, 0.9622], ["O", 0.9972, 0.4307, 0.9004], ["Lu", 0.3616, 0.3401, 0.8682], ["Lu", 0.7386, 0.1153, 0.8089], ["O", 0.5148, 0.9682, 0.7736], ["O", 0.5474, 0.9981, 0.8364], ["O", 0.6338, 0.9747, 0.7175]]}, "structure_after_r2scan": {"lattice_angstrom": [[9.228, 5.328, 0.0], [-9.228, 5.328, 0.0], [0.0, 0.0, 44.595]], "sites_fractional": [["Si", 0.0, 0.5058, 0.6153], ["Si", 0.1662, 0.8345, 0.6132], ["Si", 0.9934, 0.9985, 0.6143], ["Si", 0.1629, 0.3299, 0.616], ["Si", 0.3313, 0.6703, 0.6148], ["Si", 0.331, 0.1657, 0.6138], ["Si", 0.4943, 0.4998, 0.6148], ["Si", 0.6643, 0.8357, 0.6145], ["Si", 0.4997, 0.0058, 0.6153], ["Si", 0.6656, 0.3348, 0.614], ["Si", 0.8293, 0.6658, 0.6137], ["Si", 0.8314, 0.1733, 0.6141], ["C", 0.1659, 0.668, 0.6001], ["C", 0.3326, 0.001, 0.5998], ["C", 0.1629, 0.1651, 0.6008], ["C", 0.3288, 0.5004, 0.6014], ["C", 0.4986, 0.8366, 0.6013], ["C", 0.4979, 0.3353, 0.6008], ["C", 0.6629, 0.6676, 0.6008], ["C", 0.8299, 0.0031, 0.6006], ["C", 0.6647, 0.1688, 0.5999], ["C", 0.8324, 0.5015, 0.6003], ["C", 0.9969, 0.8334, 0.6005], ["C", 0.0006, 0.3377, 0.6013], ["Si", 0.1664, 0.6661, 0.558], ["Si", 0.3335, 0.9999, 0.5579], ["Si", 0.1658, 0.1662, 0.5583], ["Si", 0.332, 0.4997, 0.5586], ["Si", 0.4997, 0.8339, 0.5585], ["Si", 0.4997, 0.3335, 0.5583], ["Si", 0.6658, 0.6664, 0.5582], ["Si", 0.8326, 0.0004, 0.5582], ["Si", 0.666, 0.1665, 0.558], ["Si", 0.8334, 0.4998, 0.5581], ["Si", 0.9996, 0.8332, 0.5581], ["Si", 0.0005, 0.3343, 0.5586], ["C", 0.1667, 0.5, 0.5441], ["C", 0.3333, 0.8333, 0.5441], ["C", 0.1667, 1.0, 0.5441], ["C", 0.3333, 0.3333, 0.5441], ["C", 0.5, 0.6667, 0.5441], ["C", 0.5, 0.1667, 0.5441], ["C", 0.6667, 0.5, 0.5441], ["C", 0.8333, 0.8333, 0.5441], ["C", 0.6667, 1.0, 0.5441], ["C", 0.8333, 0.3333, 0.5441], ["C", 0.0, 0.6667, 0.5441], ["C", 0.0, 0.1667, 0.5441], ["Si", 0.1667, 0.5, 0.5016], ["Si", 0.3333, 0.8333, 0.5016], ["Si", 0.1667, 1.0, 0.5016], ["Si", 0.3333, 0.3333, 0.5016], ["Si", 0.5, 0.6667, 0.5016], ["Si", 0.5, 0.1667, 0.5016], ["Si", 0.6667, 0.5, 0.5016], ["Si", 0.8333, 0.8333, 0.5016], ["Si", 0.6667, 1.0, 0.5016], ["Si", 0.8333, 0.3333, 0.5016], ["Si", 0.0, 0.6667, 0.5016], ["Si", 0.0, 0.1667, 0.5016], ["C", 0.1667, 0.6667, 0.4874], ["C", 0.3333, 0.0, 0.4874], ["C", 0.1667, 0.1667, 0.4874], ["C", 0.3333, 0.5, 0.4874], ["C", 0.5, 0.8333, 0.4874], ["C", 0.5, 0.3333, 0.4874], ["C", 0.6667, 0.6667, 0.4874], ["C", 0.8333, 0.0, 0.4874], ["C", 0.6667, 0.1667, 0.4874], ["C", 0.8333, 0.5, 0.4874], ["C", 0.0, 0.8333, 0.4874], ["C", 0.0, 0.3333, 0.4874], ["Si", 0.1667, 0.6667, 0.4451], ["Si", 0.3333, 0.0, 0.4451], ["Si", 0.1667, 0.1667, 0.4451], ["Si", 0.3333, 0.5, 0.4451], ["Si", 0.5, 0.8333, 0.4451], ["Si", 0.5, 0.3333, 0.4451], ["Si", 0.6667, 0.6667, 0.4451], ["Si", 0.8333, 0.0, 0.4451], ["Si", 0.6667, 0.1667, 0.4451], ["Si", 0.8333, 0.5, 0.4451], ["Si", 0.0, 0.8333, 0.4451], ["Si", 0.0, 0.3333, 0.4451], ["C", 1.0, 0.5, 0.4311], ["C", 0.1667, 0.8333, 0.4311], ["C", 0.0, 0.0, 0.4311], ["C", 0.1667, 0.3333, 0.4311], ["C", 0.3333, 0.6667, 0.4311], ["C", 0.3333, 0.1667, 0.4311], ["C", 0.5, 0.5, 0.4311], ["C", 0.6667, 0.8333, 0.4311], ["C", 0.5, 1.0, 0.4311], ["C", 0.6667, 0.3333, 0.4311], ["C", 0.8333, 0.6667, 0.4311], ["C", 0.8333, 0.1667, 0.4311], ["Si", 1.0, 0.5, 0.3887], ["Si", 0.1667, 0.8333, 0.3887], ["Si", 0.0, 0.0, 0.3887], ["Si", 0.1667, 0.3333, 0.3887], ["Si", 0.3333, 0.6667, 0.3887], ["Si", 0.3333, 0.1667, 0.3887], ["Si", 0.5, 0.5, 0.3887], ["Si", 0.6667, 0.8333, 0.3887], ["Si", 0.5, 1.0, 0.3887], ["Si", 0.6667, 0.3333, 0.3887], ["Si", 0.8333, 0.6667, 0.3887], ["Si", 0.8333, 0.1667, 0.3887], ["C", 0.1667, 0.6667, 0.3745], ["C", 0.3333, 0.0, 0.3745], ["C", 0.1667, 0.1667, 0.3745], ["C", 0.3333, 0.5, 0.3745], ["C", 0.5, 0.8333, 0.3745], ["C", 0.5, 0.3333, 0.3745], ["C", 0.6667, 0.6667, 0.3745], ["C", 0.8333, 0.0, 0.3745], ["C", 0.6667, 0.1667, 0.3745], ["C", 0.8333, 0.5, 0.3745], ["C", 0.0, 0.8333, 0.3745], ["C", 0.0, 0.3333, 0.3745], ["H", 0.1667, 0.6667, 0.3505], ["H", 0.3333, 0.0, 0.3505], ["H", 0.1667, 0.1667, 0.3505], ["H", 0.3333, 0.5, 0.3505], ["H", 0.5, 0.8333, 0.3505], ["H", 0.5, 0.3333, 0.3505], ["H", 0.6667, 0.6667, 0.3505], ["H", 0.8333, 0.0, 0.3505], ["H", 0.6667, 0.1667, 0.3505], ["H", 0.8333, 0.5, 0.3505], ["H", 0.0, 0.8333, 0.3505], ["H", 0.0, 0.3333, 0.3505], ["Si", 0.0047, 0.5091, 1.0], ["Si", 0.1756, 0.8344, 0.9999], ["Si", 0.0004, 0.9972, 0.9984], ["Si", 0.1686, 0.335, 0.9993], ["Si", 0.3362, 0.6639, 0.9992], ["Si", 0.3353, 0.1664, 0.9983], ["Si", 0.4986, 0.4946, 0.9985], ["Si", 0.6683, 0.8379, 0.9975], ["Si", 0.4988, 0.9972, 0.9991], ["Si", 0.6681, 0.3341, 0.002], ["Si", 0.8321, 0.6645, 0.0093], ["Si", 0.8388, 0.1717, 0.9992], ["C", 0.1723, 0.6683, 0.0145], ["C", 0.3359, 0.0021, 0.0141], ["C", 0.1666, 0.1654, 0.0127], ["C", 0.3356, 0.4985, 0.0137], ["C", 0.5012, 0.832, 0.0136], ["C", 0.5005, 0.3325, 0.0144], ["C", 0.6653, 0.6672, 0.0125], ["C", 0.8364, 0.0019, 0.0129], ["C", 0.6685, 0.1654, 0.0134], ["C", 0.8351, 0.4999, 0.0161], ["C", 0.0028, 0.832, 0.0134], ["C", 0.003, 0.3385, 0.0133], ["Si", 0.1686, 0.6669, 0.0564], ["Si", 0.3344, 0.0005, 0.0561], ["Si", 0.1665, 0.1667, 0.0556], ["Si", 0.3333, 0.4992, 0.056], ["Si", 0.5001, 0.8334, 0.0558], ["Si", 0.4988, 0.3324, 0.0563], ["Si", 0.665, 0.6666, 0.0568], ["Si", 0.8337, 0.001, 0.0556], ["Si", 0.6663, 0.1654, 0.056], ["Si", 0.8337, 0.4993, 0.0581], ["Si", 0.0013, 0.8338, 0.0571], ["Si", 0.0009, 0.3344, 0.0559], ["C", 0.1667, 0.5, 0.0705], ["C", 0.3333, 0.8333, 0.0705], ["C", 0.1667, 1.0, 0.0705], ["C", 0.3333, 0.3333, 0.0705], ["C", 0.5, 0.6667, 0.0705], ["C", 0.5, 0.1667, 0.0705], ["C", 0.6667, 0.5, 0.0705], ["C", 0.8333, 0.8333, 0.0705], ["C", 0.6667, 1.0, 0.0705], ["C", 0.8333, 0.3333, 0.0705], ["C", 0.0, 0.6667, 0.0705], ["C", 0.0, 0.1667, 0.0705], ["Si", 0.1667, 0.5, 0.1129], ["Si", 0.3333, 0.8333, 0.1129], ["Si", 0.1667, 1.0, 0.1129], ["Si", 0.3333, 0.3333, 0.1129], ["Si", 0.5, 0.6667, 0.1129], ["Si", 0.5, 0.1667, 0.1129], ["Si", 0.6667, 0.5, 0.1129], ["Si", 0.8333, 0.8333, 0.1129], ["Si", 0.6667, 1.0, 0.1129], ["Si", 0.8333, 0.3333, 0.1129], ["Si", 0.0, 0.6667, 0.1129], ["Si", 0.0, 0.1667, 0.1129], ["C", 0.1667, 0.6667, 0.1271], ["C", 0.3333, 0.0, 0.1271], ["C", 0.1667, 0.1667, 0.1271], ["C", 0.3333, 0.5, 0.1271], ["C", 0.5, 0.8333, 0.1271], ["C", 0.5, 0.3333, 0.1271], ["C", 0.6667, 0.6667, 0.1271], ["C", 0.8333, 0.0, 0.1271], ["C", 0.6667, 0.1667, 0.1271], ["C", 0.8333, 0.5, 0.1271], ["C", 0.0, 0.8333, 0.1271], ["C", 0.0, 0.3333, 0.1271], ["Si", 0.1667, 0.6667, 0.1694], ["Si", 0.3333, 0.0, 0.1694], ["Si", 0.1667, 0.1667, 0.1694], ["Si", 0.3333, 0.5, 0.1694], ["Si", 0.5, 0.8333, 0.1694], ["Si", 0.5, 0.3333, 0.1694], ["Si", 0.6667, 0.6667, 0.1694], ["Si", 0.8333, 0.0, 0.1694], ["Si", 0.6667, 0.1667, 0.1694], ["Si", 0.8333, 0.5, 0.1694], ["Si", 0.0, 0.8333, 0.1694], ["Si", 0.0, 0.3333, 0.1694], ["C", 1.0, 0.5, 0.1834], ["C", 0.1667, 0.8333, 0.1834], ["C", 0.0, 0.0, 0.1834], ["C", 0.1667, 0.3333, 0.1834], ["C", 0.3333, 0.6667, 0.1834], ["C", 0.3333, 0.1667, 0.1834], ["C", 0.5, 0.5, 0.1834], ["C", 0.6667, 0.8333, 0.1834], ["C", 0.5, 1.0, 0.1834], ["C", 0.6667, 0.3333, 0.1834], ["C", 0.8333, 0.6667, 0.1834], ["C", 0.8333, 0.1667, 0.1834], ["Si", 1.0, 0.5, 0.2258], ["Si", 0.1667, 0.8333, 0.2258], ["Si", 0.0, 0.0, 0.2258], ["Si", 0.1667, 0.3333, 0.2258], ["Si", 0.3333, 0.6667, 0.2258], ["Si", 0.3333, 0.1667, 0.2258], ["Si", 0.5, 0.5, 0.2258], ["Si", 0.6667, 0.8333, 0.2258], ["Si", 0.5, 1.0, 0.2258], ["Si", 0.6667, 0.3333, 0.2258], ["Si", 0.8333, 0.6667, 0.2258], ["Si", 0.8333, 0.1667, 0.2258], ["C", 0.1667, 0.6667, 0.24], ["C", 0.3333, 0.0, 0.24], ["C", 0.1667, 0.1667, 0.24], ["C", 0.3333, 0.5, 0.24], ["C", 0.5, 0.8333, 0.24], ["C", 0.5, 0.3333, 0.24], ["C", 0.6667, 0.6667, 0.24], ["C", 0.8333, 0.0, 0.24], ["C", 0.6667, 0.1667, 0.24], ["C", 0.8333, 0.5, 0.24], ["C", 0.0, 0.8333, 0.24], ["C", 0.0, 0.3333, 0.24], ["H", 0.1667, 0.6667, 0.264], ["H", 0.3333, 0.0, 0.264], ["H", 0.1667, 0.1667, 0.264], ["H", 0.3333, 0.5, 0.264], ["H", 0.5, 0.8333, 0.264], ["H", 0.5, 0.3333, 0.264], ["H", 0.6667, 0.6667, 0.264], ["H", 0.8333, 0.0, 0.264], ["H", 0.6667, 0.1667, 0.264], ["H", 0.8333, 0.5, 0.264], ["H", 0.0, 0.8333, 0.264], ["H", 0.0, 0.3333, 0.264], ["O", 0.9954, 0.1494, 0.8228], ["Lu", 0.186, 0.9039, 0.8688], ["Lu", 0.1021, 0.5744, 0.8751], ["O", 0.6853, 0.3541, 0.9663], ["Lu", 0.1307, 0.069, 0.8043], ["O", 0.6689, 0.8373, 0.6519], ["O", 0.3694, 0.5568, 0.78], ["O", 0.5904, 0.3239, 0.8507], ["O", 0.0282, 0.8908, 0.7737], ["Lu", 0.0282, 0.155, 0.9342], ["O", 0.8271, 0.7117, 0.7117], ["O", 0.9936, 0.5341, 0.9646], ["O", 0.6686, 0.332, 0.6505], ["O", 0.3328, 0.2181, 0.7099], ["Lu", 0.5815, 0.1179, 0.8714], ["Lu", 0.3214, 0.8038, 0.9321], ["O", 0.1798, 0.2522, 0.8969], ["Lu", 0.8388, 0.3603, 0.6819], ["O", 0.6995, 0.2003, 0.787], ["O", 0.9862, 0.0542, 0.712], ["O", 0.9763, 0.9915, 0.6511], ["Lu", 0.88, 0.3881, 0.8128], ["O", 0.4689, 0.0336, 0.7155], ["Lu", 0.7488, 0.5278, 0.7432], ["Lu", 0.6523, 0.0743, 0.7425], ["O", 0.8321, 0.1874, 0.6508], ["O", 0.6708, 0.8473, 0.9615], ["O", 0.3341, 0.3155, 0.8224], ["O", 0.6784, 0.7, 0.7665], ["Ca", 0.2538, 0.952, 0.7474], ["O", 0.1617, 0.8955, 0.7026], ["Lu", 0.1831, 0.3801, 0.8042], ["O", 0.8216, 0.6626, 0.6507], ["O", 0.1683, 0.3373, 0.9623], ["O", 0.1853, 0.7362, 0.7767], ["Lu", 0.3322, 0.4819, 0.9298], ["Ca", 0.5169, 0.2409, 0.8028], ["O", 0.6698, 0.3752, 0.7084], ["O", 0.6506, 0.2111, 0.9144], ["O", 0.5062, 0.9185, 0.9012], ["O", 0.3224, 0.0275, 0.7985], ["Lu", 0.5518, 0.5602, 0.8009], ["Lu", 0.6735, 0.0132, 0.9336], ["O", 0.5399, 0.4017, 0.769], ["Lu", 0.8609, 0.8791, 0.7449], ["O", 0.8537, 0.0615, 0.9032], ["Lu", 0.8176, 0.0259, 0.68], ["Lu", 0.5228, 0.3092, 0.9351], ["O", 0.0433, 0.902, 0.8379], ["O", 0.8334, 0.0447, 0.7664], ["O", 0.0227, 0.3892, 0.776], ["Lu", 0.7213, 0.5314, 0.8694], ["Lu", 0.3006, 0.5027, 0.6797], ["O", 0.3319, 0.6791, 0.6521], ["Lu", 0.36, 0.3697, 0.741], ["Ca", 0.9695, 0.7371, 0.9402], ["O", 0.3338, 0.6522, 0.9624], ["Lu", 0.3709, 0.8596, 0.8059], ["O", 0.3668, 0.0996, 0.879], ["Lu", 0.0036, 0.2236, 0.7419], ["Lu", 0.3414, 0.8563, 0.6814], ["O", 0.4891, 0.4424, 0.9018], ["Lu", 0.8537, 0.382, 0.9321], ["Lu", 0.4993, 0.7259, 0.743], ["O", 0.1771, 0.2266, 0.7687], ["O", 0.9992, 0.5208, 0.6524], ["O", 0.4926, 0.9849, 0.9626], ["O", 0.3086, 0.6243, 0.8994], ["O", 0.8518, 0.5414, 0.7855], ["O", 0.1808, 0.8343, 0.9639], ["O", 0.9625, 0.5445, 0.7157], ["O", 0.9983, 0.9798, 0.9618], ["Lu", 0.9913, 0.7031, 0.6819], ["O", 0.1681, 0.8308, 0.6497], ["O", 0.915, 0.5649, 0.8462], ["Lu", 0.1549, 0.0778, 0.6821], ["O", 0.484, 0.5576, 0.7118], ["O", 0.8282, 0.1983, 0.7119], ["O", 0.4855, 0.5053, 0.652], ["O", 0.4938, 0.4839, 0.9621], ["Lu", 0.0195, 0.7298, 0.8069], ["Lu", 0.4985, 0.206, 0.6842], ["O", 0.7873, 0.2055, 0.8462], ["O", 0.3452, 0.1742, 0.962], ["O", 0.6175, 0.6346, 0.8458], ["O", 0.0867, 0.4312, 0.8399], ["O", 0.1811, 0.4099, 0.7212], ["O", 0.4985, 0.0159, 0.6522], ["O", 0.1298, 0.7616, 0.9045], ["O", 0.3164, 0.7063, 0.7166], ["O", 0.165, 0.3208, 0.653], ["O", 0.8088, 0.5399, 0.9129], ["Ca", 0.5103, 0.7538, 0.8703], ["O", 0.2197, 0.7628, 0.8422], ["Lu", 0.1296, 0.5694, 0.7438], ["Lu", 0.9772, 0.2218, 0.868], ["Lu", 0.6572, 0.6665, 0.679], ["O", 0.3312, 0.1596, 0.6502], ["O", 0.8517, 0.1838, 0.9617], ["O", 0.003, 0.3815, 0.9018], ["Lu", 0.366, 0.2911, 0.8684], ["Lu", 0.7435, 0.0461, 0.8095], ["O", 0.5344, 0.8983, 0.7738], ["O", 0.5487, 0.9344, 0.8379], ["O", 0.6713, 0.8858, 0.7159]]}, "definitions": "The barrier for holes is the channel's valence edge less the insulator's, and that for electrons is the insulator's conduction edge less the channel's. By our own rule, the glass's valence edge passes over one filled level for every 20 anions, which in oxides usually puts it 0.2 to 0.7 eV under the highest, and with nitrogen can put it further. Its conduction edge passes over up to as many empty levels that are spread over fewer than ten atoms.", "run_times": ["r²SCAN and HSE06 on the channel's crystal (8 atoms): 8 s on 16 vCPUs (Intel Xeon).", "melt, quench and vibrations of the glass with PET-MAD, 6 runs (98 atoms): 849 to 3,425 s each on 4 vCPUs (AMD EPYC, Intel Xeon).", "r²SCAN relaxation of the glass in the DFT code, 6 runs (98 atoms): 200 to 2,115 s each on 16 vCPUs (AMD EPYC, Intel Xeon).", "levels of the glass in the DFT code, once with HSE06 and twice with dielectric-dependent PBE0, 6 runs (98 atoms): 679 to 1,018 s each on 16 vCPUs (AMD EPYC, Intel Xeon).", "melt and quench of the insulator on the channel with PET-MAD, 10 runs (273 atoms): 646 to 12,651 s each on 16 vCPUs (AMD EPYC, Intel Xeon).", "r²SCAN relaxation of the stack in the DFT code, 10 runs (369 atoms): 258 to 908 s each on 16 vCPUs (AMD EPYC, Intel Xeon)."]}